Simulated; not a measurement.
{"material": "amorphous Sc₀.₈Ti₀.₂O₁.₆ on monolayer MoTe₂", "family": "amorphous insulators on monolayer channels", "design": {"channel": "MoTe2", "host": "Sc", "guest": "Ti", "share": 0.2, "nitrogen": 0}, "what": "one periodic stack of amorphous Sc₀.₈Ti₀.₂O₁.₆ and monolayer MoTe₂, with two interfaces", "formula": "Mo12Sc44Ti11H8O92Te24", "method": "A stack is periodic, with one perfect trigonal prismatic sheet of 12 formula units between the two faces of a film of the insulator. The film was melted and quenched alone by the learned potential PET-MAD, with every mass set to 25 u, and four hydrogens on each face, which extra anions balance (two H₂O in an oxide). Restraints kept it within 21 Å, the anions apart, and each hydrogen on an anion near its face. That potential, with D3's dispersion, laid the sheet on the film and set the stack's height. Then r²SCAN+rVV10 relaxed its atoms for up to about eight steps at Γ, and r²SCAN at one other k-point lined up the sheet and the film's middle by the potentials at their atoms. The insulator's edges are medians over 6 cells of the glass alone, which PET-MAD quenched and r²SCAN relaxed. They are from PBE0 with 1/ε∞ of exact exchange, in one snapshot of PET-MAD's zero-point and 300 K vibrations. The sheet is cut from the 2H crystal, as r²SCAN+rVV10 relaxes that. Its edges are the free sheet's in HSE06, each moved as spin–orbit coupling moves r²SCAN's. The code is our DFT code, but for the crystal, the spin–orbit shifts and the glass's ε∞, which are VASP's.", "check_against_measurements": {"summary": "This method failed its check, against 20 barriers for holes by photoemission on MoS₂ and WS₂ of one or more layers. A change of insulator was 1.31 eV off (root mean square), where 0.5 was allowed and predicting no change gives 1.28. The values were 1.0 eV off, and the worst, one each of TiO₂ and ZnO, 2.5 eV. Three changes of channel on silica were 0.95 eV off, against 0.57. Six conduction edges by internal photoemission were from 0.4 eV too low to 1.4 eV too high. These figures are from before hydrogen was tethered to the anions in the melt. The channel's gap, which the barrier for electrons subtracts, is unchecked, as are the density, the permittivity and the bonds.", "properties": {}}, "caveats": ["The barriers rest on the dipoles of the film's faces, which the potential and the assumed amount of hydrogen set, and the standard errors leave that out. The potential feels no long-range field, and nothing keeps a film unpolarised. So a stack's barriers are for the film's middle, between faces whose own can differ by 2 eV. An insulator that is grown on a sheet may meet it quite differently, and its screening of the sheet's gap isn't included.", "A stack has a gap if r²SCAN gives it over 0.3 eV at its one k-point. The others are averaged in, and the mean is unsound if they are the majority.", "By our own rule, a cell is partly crystallised if its cations' strongest Bragg peak is over half a perfect crystal's. Glassy ones have 0.15 to 0.4 of it, and some lie between.", "The hybrid's gaps of these glasses can miss those of real films by about 2 eV either way. Silica's is 9.9 eV against a measured 8.9 (Afanas'ev and Stesmans, 2000).", "The quick quench leaves defects in some films, such as molecules of water, or silicon with under four anions."], "this_stack": {"electron_barrier_ev": 2.105, "hole_barrier_ev": 2.06, "r2scan_gap_at_one_k_point_ev": 1.491}, "mean_of_all_stacks": {"electron_barrier_ev": 1.761, "hole_barrier_ev": 2.401, "percent_with_a_gap": 100.0}, "partly_crystallised": false, "strongest_bragg_peak_of_the_cations": 0.222, "closest_pair_across_without_hydrogen": {"atoms": "Te–Sc", "angstrom": 3.1}, "hydrogens_on_no_anion": 0, "quench_ps": 14.4, "structure_from_learned_potential": {"lattice_angstrom": [[12.271, 0.0, 0.0], [-6.135, 10.627, 0.0], [0.0, 0.0, 22.314]], "sites_fractional": [["Mo", 0.1336, 0.6433, 0.0715], ["Te", 0.7997, 0.3096, 0.9902], ["Te", 0.8003, 0.3109, 0.1509], ["Mo", 0.2974, 0.9747, 0.0722], ["Te", 0.9676, 0.6451, 0.9912], ["Te", 0.9674, 0.6448, 0.1514], ["Mo", 0.1342, 0.1437, 0.0726], ["Te", 0.8, 0.8117, 0.9931], ["Te", 0.7997, 0.8099, 0.1536], ["Mo", 0.2986, 0.4758, 0.0715], ["Te", 0.9675, 0.1426, 0.9919], ["Te", 0.9681, 0.1454, 0.1534], ["Mo", 0.4637, 0.8074, 0.072], ["Te", 0.132, 0.4758, 0.9908], ["Te", 0.1314, 0.4757, 0.1517], ["Mo", 0.4674, 0.3127, 0.0719], ["Te", 0.1327, 0.9766, 0.991], ["Te", 0.1325, 0.9767, 0.1536], ["Mo", 0.6335, 0.6442, 0.072], ["Te", 0.2997, 0.3097, 0.991], ["Te", 0.3004, 0.311, 0.1527], ["Mo", 0.8012, 0.9779, 0.0736], ["Te", 0.4651, 0.6417, 0.9913], ["Te", 0.4654, 0.6413, 0.1521], ["Mo", 0.6327, 0.1445, 0.0719], ["Te", 0.2994, 0.8091, 0.9911], ["Te", 0.2987, 0.8086, 0.1528], ["Mo", 0.8009, 0.4775, 0.0706], ["Te", 0.4646, 0.1438, 0.9925], ["Te", 0.4644, 0.1428, 0.1512], ["Mo", 0.9671, 0.8118, 0.0723], ["Te", 0.6338, 0.4779, 0.9907], ["Te", 0.6368, 0.4788, 0.1514], ["Mo", 0.9663, 0.3095, 0.0712], ["Te", 0.6329, 0.9761, 0.9942], ["Te", 0.63, 0.9746, 0.1523], ["O", 0.9692, 0.3182, 0.5505], ["O", 0.3985, 0.4952, 0.8147], ["O", 0.246, 0.6668, 0.5185], ["O", 0.3334, 0.8261, 0.6471], ["O", 0.9345, 0.0058, 0.2951], ["Sc", 0.1397, 0.1697, 0.6841], ["O", 0.0613, 0.256, 0.6418], ["Sc", 0.4381, 0.9784, 0.7961], ["O", 0.4689, 0.7295, 0.7481], ["O", 0.3264, 0.9877, 0.7285], ["Ti", 0.8498, 0.9613, 0.4541], ["Sc", 0.1125, 0.997, 0.5859], ["Sc", 0.6424, 0.0664, 0.4363], ["O", 0.7737, 0.7984, 0.7584], ["O", 0.2142, 0.0825, 0.508], ["O", 0.4916, 0.6568, 0.5227], ["Sc", 0.1742, 0.8396, 0.6778], ["O", 0.704, 0.1673, 0.5166], ["Sc", 0.0895, 0.8997, 0.4549], ["O", 0.4907, 0.7417, 0.6297], ["O", 0.5308, 0.3439, 0.6717], ["O", 0.7172, 0.8165, 0.3958], ["O", 0.0454, 0.069, 0.7649], ["O", 0.9439, 0.0964, 0.5069], ["O", 0.9722, 0.0188, 0.632], ["O", 0.2422, 0.7341, 0.7488], ["O", 0.8135, 0.5123, 0.6965], ["O", 0.2195, 0.3521, 0.74], ["O", 0.253, 0.1924, 0.61], ["Sc", 0.9173, 0.4544, 0.7464], ["O", 0.5021, 0.4515, 0.283], ["Sc", 0.6152, 0.7265, 0.6997], ["Sc", 0.147, 0.66, 0.4366], ["O", 0.4442, 0.2612, 0.4966], ["O", 0.8552, 0.4863, 0.281], ["O", 0.4049, 0.0685, 0.3021], ["Sc", 0.4546, 0.6935, 0.8354], ["O", 0.1089, 0.484, 0.7777], ["O", 0.6679, 0.5903, 0.4561], ["Sc", 0.8352, 0.8298, 0.331], ["Sc", 0.8025, 0.8504, 0.8409], ["O", 0.4935, 0.5431, 0.6845], ["Ti", 0.3121, 0.2688, 0.5357], ["O", 0.5768, 0.1542, 0.6862], ["Ti", 0.6202, 0.7017, 0.4568], ["O", 0.2105, 0.0074, 0.3878], ["O", 0.1534, 0.483, 0.4407], ["O", 0.9631, 0.9425, 0.4068], ["O", 0.067, 0.2327, 0.3857], ["O", 0.7771, 0.6578, 0.3064], ["O", 0.247, 0.4639, 0.5543], ["Sc", 0.0386, 0.2781, 0.471], ["Ti", 0.3559, 0.7139, 0.687], ["O", 0.8987, 0.3269, 0.4427], ["Sc", 0.0995, 0.0078, 0.3203], ["O", 0.7753, 0.5856, 0.563], ["O", 0.159, 0.7727, 0.8625], ["Sc", 0.9064, 0.1382, 0.3327], ["Sc", 0.639, 0.9711, 0.8547], ["Sc", 0.8286, 0.7668, 0.5744], ["Ti", 0.1697, 0.6474, 0.8159], ["O", 0.9464, 0.5174, 0.5288], ["O", 0.6805, 0.9685, 0.5769], ["O", 0.522, 0.7442, 0.3005], ["O", 0.5856, 0.1113, 0.8548], ["Sc", 0.5948, 0.1307, 0.3016], ["Sc", 0.2551, 0.2526, 0.3892], ["Sc", 0.2014, 0.0324, 0.7703], ["Ti", 0.545, 0.8429, 0.5484], ["Sc", 0.86, 0.3794, 0.36], ["O", 0.7571, 0.7964, 0.6452], ["O", 0.6803, 0.2234, 0.3786], ["O", 0.7809, 0.1508, 0.6475], ["Sc", 0.9132, 0.5789, 0.6179], ["O", 0.7749, 0.4854, 0.3832], ["Sc", 0.4191, 0.3968, 0.7404], ["Sc", 0.9027, 0.1277, 0.5972], ["O", 0.7315, 0.3465, 0.6056], ["O", 0.4462, 0.4176, 0.5665], ["O", 0.8304, 0.0292, 0.8478], ["Sc", 0.4171, 0.2429, 0.2896], ["Sc", 0.0942, 0.3924, 0.6955], ["O", 0.451, 0.9253, 0.5529], ["O", 0.469, 0.6335, 0.4066], ["Ti", 0.8388, 0.3358, 0.5164], ["Sc", 0.3199, 0.5146, 0.4699], ["O", 0.2522, 0.5563, 0.6568], ["O", 0.4433, 0.8516, 0.8503], ["O", 0.441, 0.2897, 0.3756], ["Sc", 0.4317, 0.5493, 0.3192], ["O", 0.9819, 0.5879, 0.8102], ["O", 0.3013, 0.7759, 0.3862], ["O", 0.2536, 0.953, 0.5972], ["O", 0.4731, 0.0838, 0.4429], ["O", 0.564, 0.8754, 0.4626], ["Sc", 0.6212, 0.105, 0.5991], ["O", 0.2323, 0.3085, 0.4765], ["Sc", 0.5662, 0.2781, 0.4267], ["O", 0.7405, 0.3168, 0.7574], ["Sc", 0.9439, 0.6504, 0.3396], ["Ti", 0.2249, 0.4333, 0.8157], ["O", 0.9933, 0.7047, 0.43], ["O", 0.9969, 0.4718, 0.6609], ["Sc", 0.3522, 0.9667, 0.3776], ["O", 0.629, 0.7958, 0.8665], ["Sc", 0.1297, 0.4318, 0.3507], ["O", 0.9276, 0.256, 0.7542], ["O", 0.6128, 0.9956, 0.7695], ["Sc", 0.3957, 0.1375, 0.6658], ["O", 0.8029, 0.0612, 0.4087], ["O", 0.7486, 0.829, 0.5088], ["O", 0.7, 0.3788, 0.4909], ["O", 0.2654, 0.593, 0.858], ["Ti", 0.2629, 0.8043, 0.5616], ["Sc", 0.4082, 0.5499, 0.6025], ["O", 0.9639, 0.7665, 0.6421], ["O", 0.2655, 0.5411, 0.2868], ["Sc", 0.3694, 0.06, 0.5181], ["O", 0.5362, 0.977, 0.3575], ["Sc", 0.8185, 0.5651, 0.4729], ["O", 0.2292, 0.8631, 0.487], ["O", 0.4881, 0.1672, 0.5841], ["O", 0.9873, 0.8701, 0.5278], ["O", 0.1272, 0.2997, 0.8598], ["O", 0.7495, 0.1135, 0.2756], ["Ti", 0.0106, 0.7458, 0.8326], ["Sc", 0.9266, 0.8765, 0.6977], ["Sc", 0.9836, 0.1678, 0.8099], ["Sc", 0.7347, 0.1543, 0.7311], ["O", 0.9111, 0.7859, 0.8741], ["O", 0.3307, 0.0596, 0.8385], ["O", 0.2318, 0.1858, 0.3027], ["O", 0.5264, 0.3367, 0.8062], ["O", 0.1178, 0.6924, 0.6051], ["Ti", 0.6764, 0.3454, 0.6829], ["Sc", 0.4782, 0.8019, 0.3814], ["Sc", 0.1151, 0.516, 0.5751], ["O", 0.0426, 0.5534, 0.3627], ["O", 0.013, 0.8246, 0.3104], ["Sc", 0.5871, 0.3684, 0.5627], ["O", 0.6029, 0.2924, 0.2742], ["O", 0.961, 0.3197, 0.3123], ["O", 0.138, 0.9915, 0.6809], ["O", 0.3121, 0.2036, 0.73], ["O", 0.0556, 0.8367, 0.764], ["Sc", 0.6748, 0.4742, 0.3025], ["O", 0.2961, 0.4242, 0.3719], ["H", 0.2647, 0.6096, 0.2664], ["H", 0.8867, 0.4704, 0.2446], ["H", 0.5272, 0.7879, 0.2639], ["H", 0.7994, 0.1778, 0.2466], ["H", 0.3155, 0.0452, 0.8809], ["H", 0.6024, 0.3316, 0.7989], ["H", 0.5618, 0.1428, 0.8889], ["H", 0.4657, 0.2542, 0.8221]]}, "structure_after_r2scan": {"lattice_angstrom": [[12.271, 0.0, 0.0], [-6.135, 10.627, 0.0], [0.0, 0.0, 22.314]], "sites_fractional": [["Mo", 0.1282, 0.6509, 0.0703], ["Te", 0.7902, 0.3148, 0.9889], ["Te", 0.7917, 0.3165, 0.1508], ["Mo", 0.2863, 0.9775, 0.0716], ["Te", 0.9591, 0.6516, 0.9915], ["Te", 0.9598, 0.6509, 0.1498], ["Mo", 0.1298, 0.151, 0.0721], ["Te", 0.7929, 0.8202, 0.9923], ["Te", 0.7913, 0.8165, 0.1546], ["Mo", 0.286, 0.4779, 0.0704], ["Te", 0.9594, 0.1485, 0.9926], ["Te", 0.9613, 0.1526, 0.1521], ["Mo", 0.454, 0.8159, 0.0709], ["Te", 0.1217, 0.4814, 0.9891], ["Te", 0.1222, 0.4822, 0.1513], ["Mo", 0.4587, 0.3233, 0.0715], ["Te", 0.1241, 0.9829, 0.9903], ["Te", 0.1248, 0.9832, 0.1537], ["Mo", 0.6287, 0.6516, 0.0713], ["Te", 0.2915, 0.3159, 0.9892], ["Te", 0.2919, 0.3187, 0.1533], ["Mo", 0.7911, 0.9822, 0.0739], ["Te", 0.4562, 0.6475, 0.9917], ["Te", 0.4557, 0.6468, 0.1494], ["Mo", 0.6257, 0.1509, 0.0718], ["Te", 0.2917, 0.8165, 0.9887], ["Te", 0.2899, 0.8142, 0.1533], ["Mo", 0.7905, 0.4811, 0.07], ["Te", 0.4558, 0.1511, 0.9935], ["Te", 0.4542, 0.15, 0.1496], ["Mo", 0.9579, 0.8201, 0.0721], ["Te", 0.626, 0.4855, 0.9892], ["Te", 0.6301, 0.4864, 0.1515], ["Mo", 0.9568, 0.3171, 0.0705], ["Te", 0.6257, 0.9832, 0.9937], ["Te", 0.6198, 0.9801, 0.1524], ["O", 0.9723, 0.3164, 0.5502], ["O", 0.3988, 0.4933, 0.8148], ["O", 0.2442, 0.6658, 0.5191], ["O", 0.334, 0.8244, 0.6474], ["O", 0.9374, 0.0041, 0.2952], ["Sc", 0.1412, 0.1684, 0.6841], ["O", 0.063, 0.255, 0.6418], ["Sc", 0.4341, 0.9722, 0.7966], ["O", 0.4698, 0.7273, 0.7487], ["O", 0.3276, 0.9876, 0.7278], ["Ti", 0.8533, 0.9592, 0.4551], ["Sc", 0.113, 0.9956, 0.5858], ["Sc", 0.6456, 0.0648, 0.4363], ["O", 0.774, 0.7998, 0.7583], ["O", 0.2164, 0.0812, 0.5081], ["O", 0.4952, 0.6564, 0.5229], ["Sc", 0.1754, 0.8389, 0.6779], ["O", 0.7074, 0.1662, 0.5167], ["Sc", 0.0918, 0.8983, 0.4548], ["O", 0.4928, 0.7414, 0.6301], ["O", 0.5333, 0.3436, 0.6707], ["O", 0.7192, 0.816, 0.3963], ["O", 0.0445, 0.0665, 0.7644], ["O", 0.9483, 0.0954, 0.5073], ["O", 0.9734, 0.0176, 0.632], ["O", 0.2459, 0.7354, 0.7498], ["O", 0.817, 0.5118, 0.6968], ["O", 0.22, 0.3499, 0.7401], ["O", 0.2559, 0.1905, 0.6105], ["Sc", 0.9182, 0.4496, 0.7472], ["O", 0.5056, 0.4483, 0.2834], ["Sc", 0.6162, 0.7259, 0.7001], ["Sc", 0.1507, 0.6593, 0.4366], ["O", 0.4472, 0.2604, 0.4967], ["O", 0.8599, 0.4865, 0.2808], ["O", 0.4084, 0.0678, 0.3025], ["Sc", 0.4549, 0.6906, 0.8365], ["O", 0.1119, 0.4843, 0.7768], ["O", 0.6713, 0.589, 0.4567], ["Sc", 0.8383, 0.8289, 0.3316], ["Sc", 0.803, 0.8515, 0.8412], ["O", 0.4934, 0.5414, 0.685], ["Ti", 0.3141, 0.2661, 0.5361], ["O", 0.5787, 0.1537, 0.6859], ["Ti", 0.6233, 0.7004, 0.457], ["O", 0.2139, 0.0108, 0.3884], ["O", 0.1581, 0.482, 0.4407], ["O", 0.9649, 0.9399, 0.4068], ["O", 0.0703, 0.2305, 0.3857], ["O", 0.7808, 0.6562, 0.3096], ["O", 0.2501, 0.465, 0.5536], ["Sc", 0.0416, 0.276, 0.471], ["Ti", 0.3575, 0.7124, 0.6873], ["O", 0.9023, 0.3248, 0.4425], ["Sc", 0.1024, 0.0064, 0.3191], ["O", 0.7775, 0.583, 0.5634], ["O", 0.1593, 0.773, 0.8616], ["Sc", 0.9093, 0.1363, 0.3331], ["Sc", 0.6372, 0.9695, 0.8551], ["Sc", 0.8302, 0.765, 0.5748], ["Ti", 0.1713, 0.6472, 0.8165], ["O", 0.9488, 0.5156, 0.529], ["O", 0.683, 0.9673, 0.5758], ["O", 0.5272, 0.7403, 0.301], ["O", 0.5797, 0.1066, 0.8553], ["Sc", 0.5979, 0.1284, 0.3015], ["Sc", 0.2589, 0.2468, 0.3899], ["Sc", 0.2018, 0.0317, 0.7701], ["Ti", 0.5467, 0.8408, 0.5484], ["Sc", 0.8631, 0.3776, 0.3604], ["O", 0.7579, 0.7949, 0.6451], ["O", 0.6832, 0.2209, 0.3789], ["O", 0.781, 0.1465, 0.6479], ["Sc", 0.9157, 0.5769, 0.6182], ["O", 0.7785, 0.4829, 0.3837], ["Sc", 0.4191, 0.3958, 0.7413], ["Sc", 0.9049, 0.1272, 0.5971], ["O", 0.7334, 0.3451, 0.6062], ["O", 0.4481, 0.4166, 0.5662], ["O", 0.8291, 0.0297, 0.8471], ["Sc", 0.421, 0.2419, 0.2888], ["Sc", 0.0963, 0.3917, 0.6955], ["O", 0.4527, 0.9239, 0.5537], ["O", 0.4715, 0.6323, 0.407], ["Ti", 0.8421, 0.3342, 0.5161], ["Sc", 0.3239, 0.5101, 0.4685], ["O", 0.2537, 0.5551, 0.6566], ["O", 0.442, 0.8474, 0.8511], ["O", 0.4445, 0.2868, 0.3755], ["Sc", 0.435, 0.5455, 0.3202], ["O", 0.9831, 0.5856, 0.8101], ["O", 0.304, 0.775, 0.386], ["O", 0.2531, 0.9503, 0.5968], ["O", 0.4761, 0.0819, 0.4434], ["O", 0.565, 0.8746, 0.4624], ["Sc", 0.6227, 0.1029, 0.5989], ["O", 0.2345, 0.3062, 0.4768], ["Sc", 0.569, 0.2757, 0.4269], ["O", 0.7399, 0.3149, 0.7579], ["Sc", 0.9474, 0.6487, 0.3398], ["Ti", 0.225, 0.4323, 0.8156], ["O", 0.9966, 0.7034, 0.4302], ["O", 0.9977, 0.4689, 0.6604], ["Sc", 0.3548, 0.9658, 0.3777], ["O", 0.6293, 0.795, 0.8666], ["Sc", 0.1338, 0.4296, 0.351], ["O", 0.9275, 0.2573, 0.7538], ["O", 0.6092, 0.9932, 0.7697], ["Sc", 0.3997, 0.1384, 0.6661], ["O", 0.8063, 0.0593, 0.4094], ["O", 0.7497, 0.8274, 0.5092], ["O", 0.7032, 0.3768, 0.4912], ["O", 0.2643, 0.5904, 0.8586], ["Ti", 0.2647, 0.8039, 0.5625], ["Sc", 0.4107, 0.5495, 0.6022], ["O", 0.9662, 0.7676, 0.6411], ["O", 0.2703, 0.5379, 0.2877], ["Sc", 0.3715, 0.0579, 0.5182], ["O", 0.5387, 0.9756, 0.3575], ["Sc", 0.8221, 0.5633, 0.4731], ["O", 0.233, 0.8638, 0.4864], ["O", 0.4902, 0.165, 0.5839], ["O", 0.9876, 0.8705, 0.5268], ["O", 0.1259, 0.2984, 0.8588], ["O", 0.7556, 0.1167, 0.2755], ["Ti", 0.0103, 0.7439, 0.8311], ["Sc", 0.9271, 0.8755, 0.6979], ["Sc", 0.983, 0.1668, 0.8092], ["Sc", 0.733, 0.1519, 0.7314], ["O", 0.9124, 0.7858, 0.8725], ["O", 0.3281, 0.0552, 0.8383], ["O", 0.2364, 0.1847, 0.3025], ["O", 0.5269, 0.3334, 0.8062], ["O", 0.1192, 0.6908, 0.606], ["Ti", 0.6792, 0.3457, 0.6832], ["Sc", 0.4807, 0.8002, 0.3807], ["Sc", 0.1175, 0.5148, 0.5751], ["O", 0.0455, 0.5505, 0.3635], ["O", 0.0167, 0.8231, 0.3111], ["Sc", 0.5902, 0.3687, 0.5631], ["O", 0.6074, 0.2905, 0.2745], ["O", 0.9648, 0.3188, 0.3127], ["O", 0.1398, 0.9914, 0.6807], ["O", 0.3134, 0.2026, 0.7303], ["O", 0.0571, 0.8352, 0.7625], ["Sc", 0.6791, 0.4726, 0.3021], ["O", 0.301, 0.4206, 0.3738], ["H", 0.2695, 0.6048, 0.2656], ["H", 0.8954, 0.4698, 0.2461], ["H", 0.5327, 0.7803, 0.2631], ["H", 0.8094, 0.1899, 0.2514], ["H", 0.3121, 0.0412, 0.8807], ["H", 0.6034, 0.3286, 0.7995], ["H", 0.5523, 0.1362, 0.8889], ["H", 0.4663, 0.2503, 0.8217]]}, "definitions": "The barrier for holes is the channel's valence edge less the insulator's, and that for electrons is the insulator's conduction edge less the channel's. By our own rule, the glass's valence edge passes over one filled level for every 20 anions, which in oxides usually puts it 0.2 to 0.7 eV under the highest, and with nitrogen can put it further. Its conduction edge passes over up to as many empty levels that are spread over fewer than ten atoms.", "run_times": ["r²SCAN and HSE06 on the channel in our DFT code, 2 runs (3 to 12 atoms): 17 to 235 s each on 16 vCPUs (AMD EPYC, Intel Xeon).", "melt, quench and vibrations of the glass with PET-MAD, 6 runs (104 atoms): 1,713 to 5,032 s each on 4 vCPUs (AMD EPYC).", "r²SCAN relaxation of the glass in our DFT code, 6 runs (104 atoms): 136 to 363 s each on 16 vCPUs (AMD EPYC).", "levels of the glass in our DFT code, once with HSE06 and twice with dielectric-dependent PBE0, 6 runs (104 atoms): 237 to 515 s each on 16 vCPUs (AMD EPYC, Intel Xeon).", "melt and quench of the film with PET-MAD, 16 runs (155 atoms): 1,728 to 3,609 s each on 4 vCPUs (AMD EPYC).", "relaxation of the sheet on the film with PET-MAD and D3, 16 runs (191 atoms): 370 to 751 s each on 4 vCPUs (AMD EPYC, Intel Xeon).", "r²SCAN+rVV10 relaxation of the stack in our DFT code, 16 runs (191 atoms): 115 to 387 s each on 16 vCPUs (AMD EPYC, Intel Xeon)."]}